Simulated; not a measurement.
{"material": "Pb(111) on Sr-ended SrHfO₃(101) (orthorhombic perovskite structure)", "family": "metal films on oxides and halides", "design": {"metal": "Pb(111)", "substrate": "SrHfO3(101):Sr"}, "interface": "Pb(111) on Sr-ended SrHfO₃(101) (orthorhombic perovskite structure)", "metal_structure": "fcc", "model": "A clean film on a clean face, at 0 K. It is strained to a common cell with at least six of its atoms to a layer, and never to a smaller one or a multiple of that, even where the two lattices match, so it usually meets the face at many different sites. The work of adhesion is the work to part them, or twice the metal's surface energy if that is less. The contact angle follows from it by the Young–Dupré equation.", "method": "r²SCAN+rVV10 with PAW at 450 eV, in the DFT code. The learned potential PET-MAD searched for the face's reconstruction and the film's placing, and DFT relaxed the lowest that it found, with the ceramic's lower half held and the film's outer layers rigid. There is no dipole correction. Each material's crystal and surface energy, and an insulator's band edges, were calculated once beforehand, and aren't among this design's timed runs.", "check_against_measurements": {"summary": "The work of adhesion was compared with published wetting, mostly read at second hand (Harding 1970, Ogino 1973, Li 1992, Gladkikh 2015, and others). Nearly all is of liquid drops, whose works were divided by 0.78, the median ratio of the liquids' measured tensions to the calculated surface energies. On 46 pairs, changes were 0.73 J/m² off, against 0.84 for predicting none, but changes of substrate alone were no better than predicting none, and Fe, Co and Ni on silica came out about 1 J/m² too low. So the least change is supported only for a change of metal. A single contact angle, fitted to all pairs, does better, at 0.60. Pairs that reacted in the laboratory were left out, though some are allowed here, such as Ti on MgO. The angle was not scored, and the height and the barrier are unchecked. Three pairs that were found later, on Y₂O₃ and BaTiO₃, were missed by 0.4 to 0.6 J/m², and leave those figures nearly as they are. Only 16 of the listed crystals were compared, so the rest are unchecked, as are films of Sb, Bi and compounds.", "properties": {"work of adhesion": {"bar": "missed, with an error in a change of 0.73 J/m² where at most 0.45 was allowed, and 73% of signs right where 80% were needed", "least_change_taken_as_resolved": "0.8 J/m²"}}, "failed": {"a work of adhesion's change between two substrates": "an error in a change of 0.68 J/m², against a bar of 0.45 and 0.60 for predicting no change"}}, "warnings": ["This face's ending names its highest atoms, or an ionic crystal's highest cation, which needn't make up its whole outer plane.", "To fit the cell, the film is strained by over 7% in one direction, far more than a thick film would hold. The work to part is that strained film's, while the metal's surface energy, which sets the contact angle and caps the work of adhesion, is the unstrained one."], "work_of_adhesion_J_per_m2": 0.54, "work_to_part_J_per_m2": 0.54, "work_to_part_before_sides_relax_J_per_m2": 0.81, "work_to_part_by_PET_MAD_J_per_m2": 0.35, "given_back_as_sides_relax_J_per_m2": {"film": 0.19, "ceramic": 0.08}, "contact_angle_degrees": 81, "metal_surface_energy_J_per_m2": 0.47, "ceramic_surface_energy_mean_of_both_faces_J_per_m2": 1.5, "first_layer_above_highest_ceramic_atom_angstrom": 2.93, "first_layer_to_nearest_ceramic_atom": {"Pb–O": {"least_angstrom": 2.37, "mean_angstrom": 3.41, "film_atoms": 12, "film_atoms_near_the_least": 4, "near_means_within_angstrom": 0.35}, "Pb–Hf": {"least_angstrom": 4.37, "mean_angstrom": 5.29, "film_atoms": 12, "film_atoms_near_the_least": 4, "near_means_within_angstrom": 0.35}, "Pb–Sr": {"least_angstrom": 3.47, "mean_angstrom": 3.62, "film_atoms": 12, "film_atoms_near_the_least": 11, "near_means_within_angstrom": 0.35}}, "in_the_top_angstrom_of_a_cell_of_the_bare_face": "4 O and 4 Sr", "area_angstrom2": 132.8, "film_principal_strains": [0.0965, -0.0504], "angle_as_laid_between_film_shortest_in_plane_bond_and_face_shortest_repeat_degrees": 11.3, "k_mesh": [2, 2, 1], "electron_barrier_with_HSE06_edges_eV": 2.92, "ceramic_HSE06_gap_on_its_mesh_eV": 5.88, "barrier_range_over_the_middle_atoms_eV": 0.31, "barrier_definition": "The bulk's HSE06 conduction edge, lined up on the electrostatic potential at the slab's middle atoms, less the slab's r²SCAN+rVV10 Fermi level. The range is the span of those atoms' line-ups. That span is between single sites of a thin, relaxed slab, and isn't the mean's error. In 173 test designs the innermost atoms alone moved the mean by at most about 0.25 eV.", "bulk_HSE06_and_r2SCAN_edges_seconds_on_16_CPUs": 79, "crystals": ["SrHfO₃ is indexed in Pnma, with a = 5.781 Å, b = 8.139 Å, c = 5.754 Å, as DFT relaxed it. It started from the Materials Project's entry mp-3378, which PET-MAD relaxed first."], "structure_relaxed_by_PET_MAD": {"cell_angstrom": [[-8.156, 8.139, 0.0], [-8.156, -8.139, 0.0], [0.0, 0.0, 33.263]], "elements": ["O", "O", "O", "O", "O", "O", "O", "O", "Hf", "Hf", "Hf", "Hf", "Hf", "Hf", "Hf", "Hf", "O", "O", "O", "O", "O", "O", "O", "O", "Sr", "Sr", "Sr", "Sr", "O", "O", "O", "O", "O", "O", "O", "O", "Sr", "Sr", "Sr", "Sr", "O", "O", "O", "O", "O", "O", "O", "O", "Hf", "Hf", "Hf", "Hf", "Hf", "Hf", "Hf", "Hf", "O", "O", "O", "O", "O", "O", "O", "O", "Sr", "Sr", "Sr", "Sr", "O", "O", "O", "O", "O", "O", "O", "O", "Sr", "Sr", "Sr", "Sr", "O", "O", "O", "O", "O", "O", "O", "O", "Hf", "Hf", "Hf", "Hf", "Hf", "Hf", "Hf", "Hf", "O", "O", "O", "O", "O", "O", "O", "O", "Sr", "Sr", "Sr", "Sr", "O", "O", "O", "O", "O", "O", "O", "O", "Sr", "Sr", "Sr", "Sr", "Pb", "Pb", "Pb", "Pb", "Pb", "Pb", "Pb", "Pb", "Pb", "Pb", "Pb", "Pb", "Pb", "Pb", "Pb", "Pb", "Pb", "Pb", "Pb", "Pb", "Pb", "Pb", "Pb", "Pb", "Pb", "Pb", "Pb", "Pb", "Pb", "Pb", "Pb", "Pb", "Pb", "Pb", "Pb", "Pb", "Pb", "Pb", "Pb", "Pb", "Pb", "Pb", "Pb", "Pb", "Pb", "Pb", "Pb", "Pb"], "positions_angstrom": [[-6.122, 2.038, 5.5], [-6.122, -6.101, 5.5], [-12.189, -4.011, 5.71], [-4.033, -4.011, 5.71], [-12.189, -0.052, 5.711], [-4.033, -0.052, 5.711], [-10.022, -2.032, 5.634], [-10.022, 6.107, 5.634], [-6.05, 0.064, 5.914], [-14.206, 0.064, 5.914], [-2.015, -0.028, 5.94], [-10.172, -0.028, 5.94], [-10.172, -4.036, 5.939], [-10.172, 4.103, 5.939], [-6.05, 4.012, 5.914], [-6.05, -4.127, 5.914], [-10.167, -6.102, 6.118], [-10.167, 2.037, 6.118], [-8.111, 0.047, 6.132], [-8.111, -8.092, 6.132], [-8.111, 4.029, 6.132], [-8.111, -4.111, 6.132], [-6.13, 6.108, 6.062], [-6.13, -2.032, 6.062], [-12.262, -2.033, 7.646], [-4.105, -2.033, 7.646], [-8.143, -2.033, 7.68], [-8.143, 6.106, 7.68], [-5.843, 3.756, 7.849], [-5.843, -4.383, 7.849], [-5.844, 0.319, 7.849], [-14.0, 0.319, 7.849], [-10.41, -0.288, 7.866], [-2.254, -0.288, 7.866], [-10.411, -3.78, 7.866], [-10.411, 4.36, 7.866], [-8.049, 2.038, 7.774], [-8.049, -6.101, 7.774], [-3.907, 2.037, 7.86], [-12.064, 2.037, 7.86], [-9.921, -6.104, 9.518], [-9.921, 2.035, 9.518], [-8.105, 4.385, 9.659], [-8.105, -3.754, 9.659], [-8.106, 7.824, 9.66], [-8.106, -0.316, 9.66], [-13.878, -2.034, 9.631], [-5.722, -2.034, 9.631], [-1.977, 0.008, 9.923], [-10.134, 0.008, 9.923], [-6.075, 0.005, 9.916], [-14.231, 0.005, 9.916], [-6.074, 4.066, 9.916], [-6.074, -4.074, 9.916], [-10.134, -4.076, 9.923], [-10.134, 4.063, 9.923], [-6.416, 2.035, 10.115], [-6.416, -6.104, 10.115], [-4.029, 0.302, 10.154], [-12.185, 0.302, 10.154], [-4.029, 3.768, 10.154], [-12.185, 3.768, 10.154], [-10.372, -2.035, 10.237], [-2.215, -2.035, 10.237], [-8.178, -2.028, 11.794], [-8.174, 6.096, 11.792], [-12.302, -2.059, 11.834], [-4.144, -2.009, 11.828], [-9.902, -4.369, 11.972], [-9.856, 3.752, 11.919], [-1.742, 0.3, 11.971], [-9.862, 0.315, 11.924], [-14.473, -0.335, 11.936], [-6.27, -0.292, 11.963], [-6.266, 4.358, 11.968], [-6.323, -3.739, 11.929], [-3.901, 2.039, 12.008], [-12.06, 2.033, 11.979], [-8.005, 2.039, 12.065], [-8.005, -6.105, 12.07], [-5.75, 2.032, 13.75], [-14.013, 2.034, 13.549], [-12.164, -3.734, 13.858], [-4.002, -3.703, 13.671], [-12.158, -0.38, 13.696], [-4.006, -0.33, 13.844], [-9.736, -2.042, 13.769], [-9.734, 6.114, 13.77], [-6.051, -0.036, 14.034], [-14.183, 0.002, 14.029], [-6.054, 4.106, 14.058], [-6.024, -4.078, 14.006], [-1.948, 0.009, 14.053], [-10.15, 0.008, 13.994], [-10.109, -4.075, 14.059], [-10.15, 4.059, 13.988], [-2.364, 2.037, 14.208], [-10.532, 2.034, 14.171], [-8.084, 0.335, 14.185], [-8.075, -7.797, 14.303], [-8.088, 3.729, 14.19], [-8.074, -4.402, 14.298], [-6.322, 6.11, 14.427], [-6.311, -2.042, 14.386], [-12.19, -1.914, 15.889], [-4.055, -2.161, 15.871], [-8.32, -1.962, 15.888], [-8.366, 6.01, 15.916], [-5.934, 3.72, 16.097], [-5.659, -4.438, 15.956], [-5.93, 0.299, 16.098], [-13.817, 0.402, 15.96], [-10.28, -0.253, 15.994], [-2.159, -0.361, 16.095], [-10.302, -3.699, 16.098], [-10.307, 4.335, 15.975], [-7.931, 2.027, 15.973], [-7.576, -6.09, 16.093], [-4.121, 2.032, 15.903], [-12.012, 2.047, 16.17], [-10.264, -4.085, 18.486], [-13.86, -4.53, 18.702], [-5.888, 0.091, 18.577], [-9.411, -0.729, 19.186], [-12.781, -1.417, 19.437], [-16.248, -2.045, 19.485], [-8.957, 2.722, 19.352], [-12.32, 1.953, 19.619], [-7.497, -6.712, 19.532], [-10.481, -7.96, 18.43], [-3.414, -2.857, 19.366], [-6.916, -3.262, 19.168], [-8.449, -4.751, 21.928], [-11.729, -5.611, 21.694], [-4.174, -0.767, 21.846], [-7.502, -1.434, 21.882], [-10.867, -2.303, 21.938], [-14.251, -2.98, 22.008], [-6.853, 1.871, 21.788], [-10.232, 1.1, 22.006], [-13.739, 0.437, 22.108], [-9.037, -8.188, 22.013], [-9.63, 4.616, 21.987], [-5.04, -4.142, 22.008], [-6.391, -5.748, 24.902], [-9.789, -6.427, 24.902], [-2.312, -1.679, 24.902], [-5.711, -2.357, 24.902], [-9.11, -3.035, 24.902], [-12.508, -3.714, 24.902], [-5.031, 1.034, 24.902], [-8.43, 0.356, 24.902], [-11.828, -0.322, 24.902], [-15.227, -1.0, 24.902], [-7.75, 3.747, 24.902], [-11.148, 3.069, 24.902], [-10.469, -4.392, 27.763], [-13.867, -5.07, 27.763], [-6.391, -0.322, 27.763], [-9.789, -1.0, 27.763], [-13.188, -1.679, 27.763], [-16.586, -2.357, 27.763], [-9.109, 2.391, 27.763], [-12.508, 1.713, 27.763], [-7.75, -7.105, 27.763], [-11.148, -7.783, 27.763], [-3.672, -3.035, 27.763], [-7.07, -3.714, 27.763]]}, "structure_relaxed_by_DFT": {"cell_angstrom": [[-8.156, 8.139, 0.0], [-8.156, -8.139, 0.0], [0.0, 0.0, 33.263]], "elements": ["O", "O", "O", "O", "O", "O", "O", "O", "Hf", "Hf", "Hf", "Hf", "Hf", "Hf", "Hf", "Hf", "O", "O", "O", "O", "O", "O", "O", "O", "Sr", "Sr", "Sr", "Sr", "O", "O", "O", "O", "O", "O", "O", "O", "Sr", "Sr", "Sr", "Sr", "O", "O", "O", "O", "O", "O", "O", "O", "Hf", "Hf", "Hf", "Hf", "Hf", "Hf", "Hf", "Hf", "O", "O", "O", "O", "O", "O", "O", "O", "Sr", "Sr", "Sr", "Sr", "O", "O", "O", "O", "O", "O", "O", "O", "Sr", "Sr", "Sr", "Sr", "O", "O", "O", "O", "O", "O", "O", "O", "Hf", "Hf", "Hf", "Hf", "Hf", "Hf", "Hf", "Hf", "O", "O", "O", "O", "O", "O", "O", "O", "Sr", "Sr", "Sr", "Sr", "O", "O", "O", "O", "O", "O", "O", "O", "Sr", "Sr", "Sr", "Sr", "Pb", "Pb", "Pb", "Pb", "Pb", "Pb", "Pb", "Pb", "Pb", "Pb", "Pb", "Pb", "Pb", "Pb", "Pb", "Pb", "Pb", "Pb", "Pb", "Pb", "Pb", "Pb", "Pb", "Pb", "Pb", "Pb", "Pb", "Pb", "Pb", "Pb", "Pb", "Pb", "Pb", "Pb", "Pb", "Pb", "Pb", "Pb", "Pb", "Pb", "Pb", "Pb", "Pb", "Pb", "Pb", "Pb", "Pb", "Pb"], "positions_angstrom": [[-6.122, 2.038, 5.5], [-6.122, -6.101, 5.5], [-12.189, -4.011, 5.71], [-4.033, -4.011, 5.71], [-12.189, -0.052, 5.711], [-4.033, -0.052, 5.711], [-10.022, -2.032, 5.634], [-10.022, 6.107, 5.634], [-6.05, 0.064, 5.914], [-14.206, 0.064, 5.914], [-2.015, -0.028, 5.94], [-10.172, -0.028, 5.94], [-10.172, -4.036, 5.939], [-10.172, 4.103, 5.939], [-6.05, 4.012, 5.914], [-6.05, -4.127, 5.914], [-10.167, -6.102, 6.118], [-10.167, 2.037, 6.118], [-8.111, 0.047, 6.132], [-8.111, -8.092, 6.132], [-8.111, 4.029, 6.132], [-8.111, -4.111, 6.132], [-6.13, 6.108, 6.062], [-6.13, -2.032, 6.062], [-12.262, -2.033, 7.646], [-4.105, -2.033, 7.646], [-8.143, -2.033, 7.68], [-8.143, 6.106, 7.68], [-5.843, 3.756, 7.849], [-5.843, -4.383, 7.849], [-5.844, 0.319, 7.849], [-14.0, 0.319, 7.849], [-10.41, -0.288, 7.866], [-2.254, -0.288, 7.866], [-10.411, -3.78, 7.866], [-10.411, 4.36, 7.866], [-8.049, 2.038, 7.774], [-8.049, -6.101, 7.774], [-3.907, 2.037, 7.86], [-12.064, 2.037, 7.86], [-9.921, -6.104, 9.518], [-9.921, 2.035, 9.518], [-8.105, 4.385, 9.659], [-8.105, -3.754, 9.659], [-8.106, 7.824, 9.66], [-8.106, -0.316, 9.66], [-13.878, -2.034, 9.631], [-5.722, -2.034, 9.631], [-1.977, 0.008, 9.923], [-10.134, 0.008, 9.923], [-6.075, 0.005, 9.916], [-14.231, 0.005, 9.916], [-6.074, 4.066, 9.916], [-6.074, -4.074, 9.916], [-10.134, -4.076, 9.923], [-10.134, 4.063, 9.923], [-6.416, 2.035, 10.115], [-6.416, -6.104, 10.115], [-4.029, 0.302, 10.154], [-12.185, 0.302, 10.154], [-4.029, 3.768, 10.154], [-12.185, 3.768, 10.154], [-10.372, -2.035, 10.237], [-2.215, -2.035, 10.237], [-8.183, -2.026, 11.785], [-8.181, 6.094, 11.783], [-12.304, -2.062, 11.826], [-4.148, -2.009, 11.82], [-9.912, -4.368, 11.973], [-9.858, 3.757, 11.917], [-1.751, 0.302, 11.97], [-9.866, 0.315, 11.919], [-14.481, -0.333, 11.932], [-6.271, -0.289, 11.958], [-6.269, 4.354, 11.968], [-6.332, -3.743, 11.926], [-3.91, 2.036, 12.002], [-12.069, 2.033, 11.974], [-8.014, 2.036, 12.054], [-8.01, -6.106, 12.061], [-5.759, 2.03, 13.755], [-14.026, 2.032, 13.564], [-12.175, -3.74, 13.861], [-4.014, -3.708, 13.663], [-12.169, -0.376, 13.681], [-4.018, -0.325, 13.842], [-9.756, -2.046, 13.758], [-9.752, 6.115, 13.757], [-6.063, -0.037, 14.022], [-14.194, -0.004, 14.015], [-6.066, 4.101, 14.043], [-6.035, -4.076, 13.995], [-1.959, 0.006, 14.037], [-10.158, 0.005, 13.975], [-10.119, -4.077, 14.044], [-10.158, 4.063, 13.975], [-2.364, 2.035, 14.202], [-10.531, 2.034, 14.142], [-8.092, 0.329, 14.163], [-8.088, -7.812, 14.301], [-8.096, 3.73, 14.185], [-8.087, -4.392, 14.294], [-6.334, 6.102, 14.415], [-6.327, -2.042, 14.366], [-12.207, -1.895, 15.854], [-4.082, -2.17, 15.842], [-8.332, -1.961, 15.857], [-8.38, 6.015, 15.892], [-5.945, 3.707, 16.1], [-5.674, -4.424, 15.95], [-5.955, 0.292, 16.098], [-13.82, 0.384, 15.949], [-10.283, -0.241, 15.975], [-2.194, -0.362, 16.087], [-10.319, -3.694, 16.1], [-10.322, 4.325, 15.963], [-7.96, 2.011, 15.953], [-7.558, -6.094, 16.062], [-4.132, 2.011, 15.866], [-12.008, 2.051, 16.127], [-10.277, -4.045, 18.447], [-13.859, -4.496, 18.606], [-5.909, 0.071, 18.608], [-9.38, -0.729, 19.131], [-12.763, -1.453, 19.362], [-16.225, -1.996, 19.422], [-8.953, 2.784, 19.275], [-12.379, 1.927, 19.571], [-7.57, -6.717, 19.473], [-10.508, -7.938, 18.384], [-3.326, -2.84, 19.288], [-6.887, -3.284, 19.123], [-8.438, -4.714, 21.875], [-11.682, -5.57, 21.945], [-4.163, -0.696, 21.799], [-7.457, -1.385, 21.795], [-10.824, -2.298, 21.871], [-14.23, -2.926, 21.944], [-6.784, 1.908, 21.738], [-10.167, 1.071, 21.85], [-13.736, 0.455, 22.034], [-9.013, -8.18, 21.981], [-9.603, 4.617, 21.896], [-5.03, -4.057, 21.872], [-6.407, -5.754, 24.752], [-9.806, -6.433, 24.752], [-2.329, -1.685, 24.752], [-5.728, -2.363, 24.752], [-9.126, -3.041, 24.752], [-12.524, -3.72, 24.752], [-5.048, 1.028, 24.752], [-8.446, 0.35, 24.752], [-11.845, -0.328, 24.752], [-15.243, -1.006, 24.752], [-7.767, 3.741, 24.752], [-11.165, 3.063, 24.752], [-10.485, -4.398, 27.612], [-13.884, -5.076, 27.612], [-6.407, -0.328, 27.612], [-9.806, -1.006, 27.612], [-13.204, -1.685, 27.612], [-16.603, -2.363, 27.612], [-9.126, 2.385, 27.612], [-12.524, 1.707, 27.612], [-7.767, -7.111, 27.612], [-11.165, -7.789, 27.612], [-3.688, -3.041, 27.612], [-7.087, -3.72, 27.612]]}, "run_times": ["search of a film's placings with PET-MAD (168 atoms): 116 s on 16 vCPUs (AMD EPYC).", "r²SCAN+rVV10 relaxation of a slab, 5 runs (48 to 168 atoms): 35 to 640 s each on 16 vCPUs (AMD EPYC, Intel Xeon).", "r²SCAN+rVV10 levels of a slab (168 atoms): 92 s on 16 vCPUs (AMD EPYC)."]}